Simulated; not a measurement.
{"formula": "WMo2Te2Se4", "space_group": "P3m1", "property": "relaxed structure and formation energy", "method": {"name": "r²SCAN+rVV10", "program": "our DFT code", "known_error": "On layered crystals in our tests, it missed measured formation enthalpies by 0.08 eV per atom and volumes by 1.9% on average. Its competing phases and elements may have used any of our builds. Put on one zero, their energies agreed within 0.13 meV per atom in nine of ten, but about one magnetic run in fifty ended in another state."}, "notes": ["A learned potential took the relaxation's first steps, and DFT finished it. No distortion of lower symmetry was looked for, except any that an order of spins or orbitals brings, so the crystal may be unstable against one.", "The values with spin–orbit coupling rest on a further run, with no atom moved. All the others leave it out. In our tests on six compounds, our DFT code and VASP differed by 0.01 eV per atom on average in the coupling's effect on the formation energy.", "The hull is built from a list of measured and predicted phases of these elements, in the same method. Most of those were relaxed by a learned potential and then loosely by DFT, which in a few left the potential's cell as it was.", "In our tests the cohesive energies of 22 transition metals missed by 0.4 eV per atom on average, and a compound carries its elements' errors in proportion.", "A label such as Mo1 counts that element's sites, in the structure's order.", "The formation energy is relative to bcc W, bcc Mo, trigonal Te and trigonal Se.", "Without spin–orbit coupling, a narrow gap in r²SCAN+rVV10 of a compound of Sb, Te, Hg or Tl can be too wide as well as too narrow."], "caution": "Some of these results are doubtful; see the notes after them.", "structure": {"cell": {"a": 3.375, "c": 20.889}, "sites": [["W", "1a", 0, 0, 0], ["Mo", "1a", 0, 0, 0.3604], ["Mo", "1b", "1/3", "2/3", 0.689], ["Te", "1b", "1/3", "2/3", 0.2714], ["Te", "1b", "1/3", "2/3", 0.4494], ["Se", "1a", 0, 0, 0.6107], ["Se", "1a", 0, 0, 0.7673], ["Se", "1b", "1/3", "2/3", 0.0785], ["Se", "1b", "1/3", "2/3", 0.9215]], "relaxed_in": "r²SCAN+rVV10", "before_relaxation": {"source": "a calculated one from the Alexandria database", "space_group": "P3m1", "cell": {"a": 3.394, "c": 22.386}, "sites": [["W", "1a", 0, 0, 0], ["Mo", "1a", 0, 0, 0.3582], ["Mo", "1b", "1/3", "2/3", 0.6839], ["Te", "1b", "1/3", "2/3", 0.2745], ["Te", "1b", "1/3", "2/3", 0.442], ["Se", "1a", 0, 0, 0.6102], ["Se", "1a", 0, 0, 0.7575], ["Se", "1b", "1/3", "2/3", 0.074], ["Se", "1b", "1/3", "2/3", 0.926]]}}, "values": {"formation_energy_eV_per_atom": -0.519, "energy_above_hull_meV_per_atom": 39, "cohesive_energy_eV_per_atom": 4.54, "band_gap_eV": 0.62, "gap_is_direct": false, "least_direct_gap_eV": 0.68, "density_g_per_cm3": 7.63, "volume_Å3_per_atom": 22.89, "magnetic_order": "none", "formation_energy_with_spin_orbit_eV_per_atom": -0.507, "band_gap_with_spin_orbit_eV": 0.57, "least_direct_gap_with_spin_orbit_eV": 0.57, "dimensions_of_bonding": 2, "is_polar": true, "nearest_neighbours_Å": {"Mo–Se": 2.54, "W–Se": 2.55, "Mo–Te": 2.69}, "neighbours": {"W": "6 Se at 2.55 Å and 6 W at 3.37 Å [WSe₆ trigonal prism]", "Mo1": "6 Te at 2.69 Å and 6 Mo at 3.37 Å [MoTe₆ trigonal prism]", "Mo2": "6 Se at 2.54 Å and 6 Mo at 3.37 Å [MoSe₆ trigonal prism]", "Te1 and Te2": "3 Mo at 2.69 Å", "Se1 and Se2": "3 Mo at 2.54 Å", "Se3 and Se4": "3 W at 2.55 Å"}, "lowest_mixture_of_other_formulas": [{"formula": "WMoSe4", "space_group": "P-6m2", "share_of_atoms": 0.667, "formation_energy_eV_per_atom": -0.685, "structure_is_from": "the Materials Project"}, {"formula": "MoTe2", "space_group": "P6_3/mmc", "share_of_atoms": 0.333, "formation_energy_eV_per_atom": -0.306, "structure_is_from": "the Materials Project"}], "energy_above_that_mixture_meV_per_atom": 39}, "notes_on_the_results": {"notes": ["With a gap as narrow as this crystal's, r²SCAN+rVV10 can put the wrong valley lowest, as it does in Ge.", "In a separate calculation of its elastic constants at 0 K, a strain lowered the structure's energy, so it came out mechanically unstable. These values are for it undistorted.", "Through its 6 Se, W shares edges with 6 W. Through its 6 Te, Mo1 shares edges with 6 Mo. Through its 6 Se, Mo2 shares edges with 6 Mo.", "The strongest bonds, judged by their lengths, form layers, and the shortest contact between those is Se–Se at 3.77 Å.", "Another structure of this formula, one from the Materials Project in space group P3m1 too but with its atoms arranged differently, lies 17 meV per atom above the crystal.", "No moments survive from a start with parallel spins.", "The band gap is indirect, from L to K. The least direct gap lies at H."]}, "run_times": {"relaxation_and_ground_state": ["The learned potential PET-MAD, first guess at the structure, which DFT may not use (9 atoms): 11 s on 4 vCPUs (Intel Xeon).", "Our DFT code, r²SCAN+rVV10 single point, 3 runs (9 atoms): from 11 s (144 k-points) to 21 s (288 k-points) on 4 vCPUs, summing to 46 s.", "Our DFT code, r²SCAN+rVV10 relaxation, 3 runs (9 atoms): from 9 s (144 k-points, 2 steps) to 12 s (144 k-points, 7 steps) on 16 vCPUs (AMD EPYC), summing to 30 s.", "Our DFT code, r²SCAN+rVV10 single point with band energies (9 atoms, 144 k-points, bands at 102 k-points): 12 s on 16 vCPUs (AMD EPYC).", "Our DFT code, r²SCAN+rVV10 single point with band energies (9 atoms, 144 k-points, bands at 25 k-points): 21 s on 4 vCPUs (AMD EPYC).", "Our DFT code, r²SCAN+rVV10+SOC single point with band energies (9 atoms, 144 k-points, bands at 12 k-points): 15 s on 16 vCPUs (AMD EPYC).", "Together these used 20 vCPU-minutes."]}}